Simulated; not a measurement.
{"formula": "Ba2Y2CuPtO8", "space_group": "Pnma", "property": "relaxed structure and formation energy", "method": {"name": "r²SCAN", "program": "dft", "known_error": "On oxides and halides in our tests, it missed measured formation enthalpies by 0.07 eV per atom and volumes by 1% on average. Its competing phases and elements may have used any of our builds. Put on one zero, their energies agreed within 0.13 meV per atom in nine of ten, but about one magnetic run in fifty ended in another state."}, "notes": ["A learned potential took the relaxation's first steps, and DFT finished it. No distortion of lower symmetry was looked for, except any that an order of spins or orbitals brings, so the crystal may be unstable against one.", "The values with spin–orbit coupling rest on a further run, with no atom moved and the spins started along c. All the others leave it out.", "The hull is built from a list of measured and predicted phases of these elements, in the same method. Most of those were relaxed by a learned potential and then loosely by DFT, which in a few left the potential's cell as it was.", "In our tests the cohesive energies of 22 transition metals missed by 0.4 eV per atom on average, and a compound carries its elements' errors in proportion.", "A label such as Ba1 counts that element's sites, in the structure's order.", "Our list of phases has no other structure of this formula, so none was compared.", "r²SCAN binds monovalent Cu in oxides too weakly against divalent Cu and the metal, by about 0.1 eV for each Cu atom in our test against measurement. So it makes Cu₂O unstable against CuO and Cu, though the real one is stable.", "Its gap is called direct or indirect in the zone of the magnetic cell, which is twice as large as the crystal's primitive cell and folds its bands.", "r²SCAN can choose the wrong magnetic order, or give one to a crystal that really has none."], "caution": "Some of these results are doubtful; see the notes after them.", "structure": {"cell": {"a": 13.211, "b": 5.681, "c": 10.332}, "sites": [["Ba", "4c", 0.0767, 0.25, 0.0902], ["Ba", "4c", 0.293, 0.25, 0.8118], ["Y", "4c", 0.0834, 0.25, 0.4847], ["Y", "4c", 0.3576, 0.25, 0.187], ["Cu", "4c", 0.0397, 0.25, 0.7668], ["Pt", "4c", 0.3066, 0.25, 0.4663], ["O", "4c", 0.2045, 0.25, 0.3138], ["O", "4c", 0.4118, 0.25, 0.6077], ["O", "8d", 0.0074, 0.0083, 0.6371], ["O", "8d", 0.1134, 0.5061, 0.8617], ["O", "8d", 0.2182, 0.0098, 0.5556]], "relaxed_in": "r²SCAN", "before_relaxation": {"source": "a measured one from the Crystallography Open Database", "space_group": "Pnma", "cell": {"a": 13.207, "b": 5.68, "c": 10.321}, "sites": [["Ba", "4c", 0.0774, 0.25, 0.0913], ["Ba", "4c", 0.2936, 0.25, 0.8134], ["Y", "4c", 0.0827, 0.25, 0.4843], ["Y", "4c", 0.3577, 0.25, 0.1875], ["Cu", "4c", 0.0394, 0.25, 0.7688], ["Pt", "4c", 0.3064, 0.25, 0.4669], ["O", "4c", 0.2046, 0.25, 0.3147], ["O", "4c", 0.4108, 0.25, 0.6081], ["O", "8d", 0.0071, 0.0079, 0.6376], ["O", "8d", 0.1143, 0.5064, 0.8627], ["O", "8d", 0.2174, 0.0093, 0.5574]]}}, "values": {"formation_energy_eV_per_atom": -2.555, "energy_above_hull_meV_per_atom": 0, "cohesive_energy_eV_per_atom": 5.74, "band_gap_eV": 0.92, "gap_is_direct": true, "least_direct_gap_eV": 0.92, "density_g_per_cm3": 7.19, "volume_Å3_per_atom": 13.85, "magnetic_order": "antiferromagnetic", "kind_of_order_is_decided_in_this_method": false, "net_moment_μB_per_formula_unit": 0.0, "formation_energy_with_spin_orbit_eV_per_atom": -2.562, "band_gap_with_spin_orbit_eV": 0.82, "dimensions_of_bonding": 3, "is_polar": false, "nearest_neighbours_Å": {"Cu–O": 1.97, "Pt–O": 2.02, "Y–O": 2.24, "Ba–O": 2.63}, "neighbours": {"Ba1": "12 O at 2.82 to 3.37 Å and 1 Cu at 3.38 Å [BaO₁₂ cuboctahedron]", "Ba2": "11 O at 2.63 to 3.19 Å", "Y1": "7 O at 2.28 to 2.38 Å, 1 Pt at 2.95 Å and 1 Cu at 2.97 Å", "Y2": "7 O at 2.24 to 2.41 Å", "Cu": "5 O (2 at 1.97, 2 at 2.01 and 1 at 2.13 Å) and 1 Y at 2.97 Å [CuO₅ square pyramid]", "Pt": "6 O (3 at 2.02, 2 at 2.05 and 1 at 2.07 Å) [PtO₆ octahedron, angles 85 to 95°]", "O1 and O5": "1 Pt at 2.02 to 2.07 Å, 2 Y at 2.24 to 2.41 Å and 3 Ba at 2.84 to 3.14 Å", "O2": "1 Pt at 2.02 Å, 1 Cu at 2.13 Å (Pt–O–Cu 171°) and 4 Ba (1 at 2.63, 2 at 2.85 and 1 at 2.99 Å)", "O3": "1 Cu at 1.97 Å, 3 Y (1 at 2.28, 1 at 2.32 and 1 at 2.37 Å) and 2 Ba at 3.19 and 3.37 Å", "O4": "1 Cu at 2.01 Å, 1 Pt at 2.05 Å (Cu–O–Pt 176°), 1 Y at 2.31 Å and 3 Ba (1 at 2.82, 1 at 2.83 and 1 at 2.91 Å)"}, "shortest_distances_of_other_pairs_Å": {"Ba–Cu": 3.36, "Y–Y": 3.47, "Ba–Pt": 3.48, "Ba–Y": 3.7, "Ba–Ba": 3.96}, "lowest_mixture_of_other_formulas": [{"formula": "Ba3Y2Cu2PtO10", "space_group": "C2/m", "share_of_atoms": 0.643, "formation_energy_eV_per_atom": -2.413, "structure_is_from": "the Materials Project"}, {"formula": "Y2O3", "space_group": "Ia-3", "share_of_atoms": 0.123, "formation_energy_eV_per_atom": -3.871, "structure_is_from": "the Materials Project"}, {"formula": "Ba2YPtO6", "space_group": "Fm-3m", "share_of_atoms": 0.089, "formation_energy_eV_per_atom": -2.507, "structure_is_by_analogy": true}, {"formula": "Y2Pt2O7", "space_group": "Fd-3m", "share_of_atoms": 0.074, "formation_energy_eV_per_atom": -2.247, "structure_is_from": "the Materials Project"}, {"formula": "Ba4Pt3O9", "space_group": "P1", "share_of_atoms": 0.071, "formation_energy_eV_per_atom": -1.93, "structure_is_from": "the Materials Project"}], "energy_above_that_mixture_meV_per_atom": -1}, "measured": ["Measured at an unlisted temperature: a = 13.207 Å, b = 5.680 Å and c = 10.321 Å (Laligant et al., Europhysics Letters (EPL), 1987; COD 1000284). The relaxed volume is 0.1% larger. In the measured cell, the relaxed fractional coordinates put every atom within 0.03 Å of its measured place.", "Measured: volume 13.83 Å³/atom (diffraction)."], "notes_on_the_results": {"notes": ["The lowest orders that were compared lie within 1 meV per magnetic atom of each other, so in this method the crystal would order only below about 10 K, if at all, unless other pairs of spins couple more strongly.", "Through its 12 O, Ba1 shares faces with 5 Ba, 3 Y, 3 Cu and 3 Pt, and corners with 5 Ba, 6 Y and 1 Pt. Through its 11 O, Ba2 shares faces with 3 Ba, 4 Y, 1 Cu and 3 Pt, edges with 3 Y and 1 Cu, and corners with 9 Ba and 2 Y. Through its 7 O, Y1 shares faces with 3 Ba and 1 Pt, edges with 2 Ba, 5 Y and 1 Cu, and corners with 4 Ba, 1 Y and 2 Cu. Through its 7 O, Y2 shares faces with 4 Ba and 1 Pt, edges with 1 Ba, 3 Y and 2 Cu, and corners with 4 Ba, 1 Y and 2 Pt. Through its 5 O, Cu shares faces with 4 Ba, edges with 1 Ba and 3 Y, and corners with 2 Y and 3 Pt. Through its 6 O, Pt shares faces with 6 Ba and 2 Y, and corners with 1 Ba, 2 Y and 3 Cu.", "The formation energy is relative to bcc Ba, hcp Y (ferromagnetic in r²SCAN, unlike the real metal; the moments lower that metal by about 40 meV per Y atom), fcc Cu, fcc Pt and O₂ molecules.", "The relaxed crystal is itself among the listed phases, one from the Materials Project, and the Materials Project or the COD lists a sample in its space group.", "The magnetic order is undecided, since the lowest states are too close to rank with confidence.", "Without a U, the gap in r²SCAN of a compound with moments on an open d shell can be several times too narrow."]}, "run_times": {"relaxation_and_ground_state": ["The learned potential PET-MAD, first guess at the structure, which DFT may not use (56 atoms): 22 s on 4 vCPUs (AMD EPYC).", "r²SCAN single point, 20 runs: from 25 s (56 atoms, 45 k-points, light settings) to 3.6 min (112 atoms, 32 k-points, spin-polarised) on 16 vCPUs, summing to 30 min.", "r²SCAN relaxation (56 atoms, 45 k-points, spin-polarised, 6 steps): 75 s on 16 vCPUs (AMD EPYC).", "r²SCAN single point with band energies, 3 runs (112 atoms, spin-polarised): from 2.4 min (15 k-points, bands at 14 k-points) to 8.4 min (32 k-points, bands at 66 k-points) on 16 vCPUs (AMD EPYC), summing to 16 min.", "r²SCAN+SOC single point with band energies (112 atoms, 15 k-points, bands at 14 k-points): 62 min on 32 vCPUs (AMD EPYC).", "Together these used 46 vCPU-hours."]}}